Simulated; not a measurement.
{"step": "Al(CH3)2(Cp)* → Al(CH3)2* + (Cp)*", "abbreviations": {"Cp": "cyclopentadienyl, C5H5"}, "face": "RuAl(100)", "about": "Part of a network of reactions for the thermal atomic layer deposition of RuAl on itself. The slab was cut from the crystal at rev-vdW-DF2's lattice (a = 2.993 Å), and is 8.8 Å thick, with its lowest 57% of atoms held and Al outermost. In rev-vdW-DF2 it had the lowest surface energy of 8 endings of 5 low-index faces that aren't polar, each in its smallest cell, at chemical potentials midway between those of the film's equilibria with its two neighbouring solids. In rev-vdW-DF2's tests of this slab with Cl, CO and an adatom, a finer k-mesh than the energies' moved an energy of adsorption by up to 0.02 eV (0.9%), a wider cell (where the site was the same) by 0.02 eV (0.9%), and more held layers by 0.02 eV (1.2%), where the percentages are of those energies' mean size.", "method": "Plane-wave PAW DFT in our DFT code. rev-vdW-DF2 made the structures and vibrations, from starts that learned potentials proposed, and r²SCAN+rVV10, optB88-vdW and RPBE are single points on those structures. optB88-vdW is close kin to rev-vdW-DF2, so their agreement shows little, and RPBE has no dispersion, so it binds large fragments too weakly. A star marks what is adsorbed. Each fragment is alone in its cell on a clean face, where a film that grows is crowded and rough. Energies are electronic, with no zero-point energy unless they say so. The slab is Al48Ru36, with its lowest 48 atoms held, in a cell of 1.07 nm² by 25 Å, with a dipole correction. Its k-mesh is 2×2 shifted for structures and 3×3 for energies, which are extrapolated from a Gaussian smearing of 0.2 eV. Each energy had a search for lower electronic states. rev-vdW-DF2's also tested for a magnet, and the other methods have spin only where it found one. Wavenumbers are with the slab held still, so by the reduced mass the stretch of a bond to one of its atoms is too low, by up to about half where that atom is much the lighter. Reactants and products are each at their lowest found, and apart, from runs that aren't among those timed here. Free molecules and solids were relaxed in rev-vdW-DF2 too, in cells and meshes of their own, and each method has one cutoff for them and the slab. Atoms count as bonded within 1.22 times the sum of their covalent radii plus 0.1 Å, and hollows of different stacking aren't told apart.", "search": "The learned potential PET-MAD began 32 scans, and refined the lowest, which it also tried at 24 other places. Another learned potential climbed from 32 copies of the lowest tops. DFT tried 3 of the lowest paths, and a lower one may exist. Moves between sites and conformers are taken to be faster than the step. One calculator jumped between all these structures, which is the likely cause of any warning on its trajectory's energy.", "known_errors": ["Against 15 barriers of small molecules on Ru, Rh, Ir and NiAl, derived from measurements (three are those of functionals that match molecular beams, one of them RPBE), the mean absolute error was 0.41 eV (46% of the mean size) in rev-vdW-DF2, 0.50 (55%) in r²SCAN+rVV10, 0.35 (39%) in optB88-vdW and 0.16 (18%) in RPBE. On average rev-vdW-DF2 put the 7 from the gas 0.56 eV (77%) too low, the 5 splittings on the surface 0.29 eV (31%) too low and the 3 recombinations 0.28 eV (22%) too high. In rev-vdW-DF2, 29 differences between them of over 0.2 eV (0.87 on average) were 58% off, and 86% had the right sign. So rev-vdW-DF2 missed our pass mark (0.2 eV and 25%, with differences under 50% off and 85% right in sign). RPBE met it. Trends between faces are barely tested. No measured case had a halogen, a precursor or a large ligand, or was on Mo or a silicide.", "In all 26 whole reactions that were checked against tabulated enthalpies (of metal halides, carbonyls and RuO₄), all four methods put the way from the gaseous precursor to the film too far uphill, by a mean 1.6 to 1.9 eV a molecule (47% to 57% of the mean size). Their spread doesn't show this error, and how it's shared among the steps is unknown.", "A random 162 steps were searched again on PET-MAD alone, about three times as hard and from another seed. In rev-vdW-DF2 its top was over 0.1 eV lower (about 14% of a typical barrier) in 24, and that much higher in 11. Only 10 of the lower ones were converged saddles that lead to the products, and those were at most 0.5 eV lower.", "As a test of the program alone, VASP made r²SCAN+rVV10 single points on the same structures for 1099 steps of smaller fragments without spin. Its barriers differed from our DFT code's by a mean 0.004 eV (0.6% of their mean size), and by at most 0.03."], "outcome": "The top is a saddle that was converged on DFT's forces, with a negative curvature along its mode. DFT relaxations from its two sides gave the structures before and after it. Those could stop at 0.05 eV/Å, so either may be a shelf and no true minimum.", "top_above_the_reactants_eV": {"rev-vdW-DF2": 0.19, "r²SCAN+rVV10": 0.16, "optB88-vdW": 0.21, "RPBE": 0.13, "range": "0.08 eV, 46% of their mean size (0.05 eV without RPBE)"}, "top_above_the_free_molecule_eV": {"rev-vdW-DF2": -1.43, "r²SCAN+rVV10": -1.43, "optB88-vdW": -1.44, "RPBE": -0.09, "range": "1.35 eV, 123% of their mean size (0.01 eV without RPBE)", "signs": "agree"}, "reaction_energy_eV": {"rev-vdW-DF2": 0.15, "r²SCAN+rVV10": 0.13, "optB88-vdW": 0.16, "RPBE": -0.16, "range": "0.32 eV, 213% of their mean size (0.03 eV without RPBE)", "signs": "differ, but only by RPBE's"}, "rates": {"about": "By transition-state theory, at kT/h over the highest in free energy of the top and the two sides, with no tunnelling, diffusion or count of equivalent paths. Where two fragments meet, a constant is per site, and is to be multiplied by both coverages. The adsorbate's atoms vibrate harmonically on a rigid slab, with imaginary modes and those under 50 cm⁻¹ raised to that, which understates the entropy of what is loosely bound.", "°C": [200, 300, 400], "forward": {"rev-vdW-DF2_zero_point_change_to_the_top_eV": -0.01, "rev-vdW-DF2_prefactor_over_the_top_at_300_°C_per_s": "2.8e+13", "log10_rate_constant_per_s": {"rev-vdW-DF2": [11.6, 11.9, 12.2], "r²SCAN+rVV10": [11.8, 12.2, 12.4], "optB88-vdW": [11.3, 11.7, 12.0], "RPBE": [12.2, 12.5, 12.6], "range": [0.9, 0.8, 0.6], "range_without_RPBE": [0.5, 0.5, 0.4]}}, "backward": {"rev-vdW-DF2_zero_point_change_to_the_top_eV": -0.05, "rev-vdW-DF2_prefactor_over_the_top_at_300_°C_per_s": "3.8e+11", "log10_rate_constant_per_s": {"rev-vdW-DF2": [11.7, 11.7, 11.7], "r²SCAN+rVV10": [11.8, 11.7, 11.7], "optB88-vdW": [11.5, 11.5, 11.5], "RPBE": [9.1, 9.5, 9.8], "range": [2.7, 2.2, 1.9], "range_without_RPBE": [0.3, 0.2, 0.2]}}, "from_the_gas": {"about": "Of an ideal gas that is trapped at every collision, and then either leaves or takes this step, on 15 sites a nm².", "collisions_per_site_and_s_at_10_Pa": [7300.0, 6600.0, 6100.0], "log10_chance_per_collision": {"rev-vdW-DF2": [0.0, 0.0, 0.0], "r²SCAN+rVV10": [0.0, 0.0, 0.0], "optB88-vdW": [0.0, 0.0, 0.0], "RPBE": [-5.2, -5.3, -5.4], "range": [5.2, 5.3, 5.4], "range_without_RPBE": [0.0, 0.0, 0.0]}}}, "in_rev-vdW-DF2": {"apart": {"Al(CH3)2(Cp)*": "Al to 3 Al and 1 Ru; C to 1 Al (×4)", "Al(CH3)2*": "Al to 4 Al and 1 Ru; C to 1 Al", "(Cp)*": "C to 1 Al"}, "along_the_path": {"before": {"eV_against_the_top_on_the_structures_mesh": -0.19, "parting_Al1–C10_Å": 2.36, "bonded": "Al to 3 Al and 1 Ru; C to 1 Al (×4)"}, "top": {"eV_against_the_top_on_the_structures_mesh": 0.0, "parting_Al1–C10_Å": 2.61, "bonded": "Al to 4 Al and 1 Ru; C to 1 Al (×4)"}, "after": {"eV_against_the_top_on_the_structures_mesh": -0.19, "parting_Al1–C10_Å": 3.69, "bonded": "Al to 4 Al and 1 Ru; C to 1 Al (×2)"}}, "at_the_top": {"bonds_to_the_slab_Å": {"Al1–Ru(s)": [2.55], "Al1–Al(s)": [2.62, 2.63, 2.94, 3.0], "C2–Al(s)": [2.4], "C10–Al(s)": [2.18], "C12–Al(s)": [2.47], "C18–Al(s)": [2.43]}, "own_bonds_Å": {"Al1–C2": 2.08, "Al1–C6": 1.99, "C10–C12": 1.5, "C12–C14": 1.42, "C14–C16": 1.41, "C10–C18": 1.5, "C16–C18": 1.42}, "bader_charge_e": -0.86, "bader_charges_e": {"Al1": 2.03, "C2": -0.82, "C6": -0.7, "C10": -0.58, "C12": -0.3, "C14": -0.1, "C16": -0.1, "C18": -0.32}, "work_function_eV": {"clean": 3.36, "with_it": 3.4}, "d_band_centre_of_the_bonded_atoms_when_clean_eV": -1.24, "largest_move_of_a_slab_atom_Å": 0.41, "wavenumbers_cm-1": "159i 68 73 78 97 113 131 150 175 185 197 202 217 251 269 475 512 538 552 592 611 623 645 666 682 737 787 800 847 851 945 971 1031 1042 1058 1148 1181 1211 1230 1323 1372 1381 1384 1390 1392 1399 2882 2891 2904 2934 2968 2981 2982 3064 3072 3094 3111", "structure_Å": "Al1 0.00 0.00 1.69; C2 -0.58 1.81 2.53; H3 -1.47 1.49 3.10; H4 -0.83 2.84 2.19; H5 0.25 1.98 3.24; C6 -0.31 -1.33 3.13; H7 -0.02 -0.95 4.12; H8 0.23 -2.28 2.99; H9 -1.38 -1.60 3.18; C10 2.52 0.39 2.26; H11 1.82 0.24 3.11; C12 3.64 -0.60 2.33; H13 3.47 -1.64 2.62; C14 4.84 0.10 2.61; H15 5.81 -0.35 2.80; C16 4.58 1.49 2.60; H17 5.33 2.27 2.79; C18 3.21 1.72 2.32; H19 2.68 2.63 2.62; Ru(s) -0.17 -0.18 -0.85; Al(s) -0.63 2.03 0.14; Al(s) 2.09 0.26 0.13; Al(s) -2.40 -0.65 0.01; Al(s) 0.25 -2.40 0.01; Al(s) 4.32 -1.38 0.08; Al(s) 3.51 2.64 0.08"}}, "notes": ["No barrier was sought between the gas and its adsorbed state."], "doubts": ["Some of these results are doubtful; see the notes after them."], "notes_on_the_results": {"doubts": ["Al(CH3)2(Cp)* has a ring that lies on the slab, and holds its Al by only one carbon, so it's well on the way to splitting."]}, "run_times": ["a search for a fragment's poses with the learned potential PET-MAD (103 atoms): 821 s on 16 vCPUs (AMD EPYC).", "a search for a step's saddles with the learned potential PET-MAD (103 atoms): 1,749 s on 16 vCPUs (Intel Xeon).", "rev-vdW-DF2 search for a saddle and its ends in our DFT code, with the learned potential PET-MAD choosing the steps, 2 runs (103 atoms): 411 to 2,475 s each on 16 vCPUs (AMD EPYC).", "rev-vdW-DF2 relaxation of a slab in our DFT code (84 atoms): 28 s on 16 vCPUs (AMD EPYC).", "rev-vdW-DF2 single point on a slab in our DFT code, with a search for lower electronic states, 3 runs (84 to 103 atoms): 19 to 399 s each on 16 vCPUs (AMD EPYC).", "r²SCAN+rVV10 single point on a slab in our DFT code, with a search for lower electronic states, 2 runs (84 to 103 atoms): 89 to 178 s each on 16 vCPUs (AMD EPYC).", "optB88-vdW single point on a slab in our DFT code, with a search for lower electronic states, 2 runs (84 to 103 atoms): 42 to 85 s each on 16 vCPUs (AMD EPYC).", "RPBE single point on a slab in our DFT code, with a search for lower electronic states, 2 runs (84 to 103 atoms): 21 to 63 s each on 16 vCPUs (AMD EPYC).", "searches for saddles and their ends with a learned potential, and not DFT (103 atoms): 25 s on one shared H100.", "rev-vdW-DF2 force constants of an adsorbate by finite differences in our DFT code, 4 runs (103 atoms): 510 to 553 s each on 16 vCPUs (AMD EPYC)."]}